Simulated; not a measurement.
{"formula": "Ca4Pd3Ag", "space_group": "P4/mmm", "property": "Bader charges", "method": {"name": "r²SCAN, with Bader's analysis of the density", "program": "our DFT code", "known_error": "In our tests on over 100 crystals, our DFT code's and VASP's mean charges of an element differed by 0.01 e in the median, and by about 0.3 e at most, in perchlorates, where our DFT code's match a calculation with all the electrons."}, "notes": ["A Bader charge is not an oxidation state: in a salt it's usually smaller, and in an alloy it also counts how the atoms share the space.", "Our own script averages the atoms' charges, and gives any maximum of the density on a bond between two like atoms of a non-metal or metalloid to those atoms.", "Electrons between the atoms, as in an electride, count as an atom's unless the density has a maximum there."], "structure": {"cell": {"a": 5.017, "c": 7.104}, "sites": [["Ca", "4i", 0, 0.5, 0.2414], ["Pd", "1a", 0, 0, 0], ["Pd", "1b", 0, 0, 0.5], ["Pd", "1c", 0.5, 0.5, 0], ["Ag", "1d", 0.5, 0.5, 0.5]], "relaxed_in": "r²SCAN", "starting_structure": "a calculated one from the Alexandria database"}, "values": {"mean_charges_e": {"Ca": 1.34, "Pd": -1.43, "Ag": -1.06}, "mean_basin_volumes_Å3": {"Ca": 13.9, "Pd": 31.0, "Ag": 30.2}}, "ground_state": {"method": "r²SCAN", "program": "our DFT code", "energy_above_hull_meV_per_atom": 24, "magnetic_order": "none"}, "run_times": {"this_property": ["Our DFT code, r²SCAN single point with Bader charges (8 atoms, 490 k-points): 21 s on 4 vCPUs (AMD EPYC)."]}}